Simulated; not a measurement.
{"formula": "Y2BiAs", "space_group": "R-3m", "property": "Bader charges", "method": {"name": "r²SCAN+rVV10, with Bader's analysis of the density", "program": "our DFT code", "known_error": "In our tests on over 100 crystals, our DFT code's and VASP's mean charges of an element differed by 0.01 e in the median, and by about 0.3 e at most, in perchlorates, where our DFT code's match a calculation with all the electrons."}, "notes": ["A Bader charge is not an oxidation state: in a salt it's usually smaller, and in an alloy it also counts how the atoms share the space.", "Our own script averages the atoms' charges, and gives any maximum of the density on a bond between two like atoms of a non-metal or metalloid to those atoms.", "Electrons between the atoms, as in an electride, count as an atom's unless the density has a maximum there.", "The values leave out spin–orbit coupling."], "values": {"mean_charges_e": {"Y": 1.76, "Bi": -1.63, "As": -1.88}, "mean_basin_volumes_Å3": {"Y": 16.5, "Bi": 42.1, "As": 35.3}}, "structure": {"cell": {"a": 4.248, "c": 21.178}, "sites": [["Y", "6c", 0, 0, 0.2427], ["Bi", "3a", 0, 0, 0], ["As", "3b", 0, 0, 0.5]], "relaxed_in": "r²SCAN+rVV10", "starting_structure": "a calculated one from the Alexandria database"}, "ground_state": {"method": "r²SCAN+rVV10", "program": "our DFT code", "energy_above_hull_meV_per_atom": 30, "magnetic_order": "none"}, "notes_on_the_results": {"notes": ["The remaining notes are on the crystal's structure and ground state.", "Spin–orbit coupling takes the ground state's density of states at the Fermi level from 0.13 to 0.16 per eV per atom."]}, "run_times": {"this_property": ["Our DFT code, r²SCAN+rVV10 single point with Bader charges (4 atoms, 2,048 k-points): 20 s on 4 vCPUs (AMD EPYC)."]}}